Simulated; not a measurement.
{"material": "ZrO2 with La on 6.25% of the cation sites and Ta on 6.25% of the cation sites, as a (001) film at +2% biaxial strain", "series": ["Fluorite oxides with 2 La on cation sites and 2 Ta on cation sites, in a cell of 32 formula units, as a (001) film at +2% strain: the host changes", "ZrO2 with 2 X on cation sites and 2 Ta on cation sites, in a cell of 32 formula units, as a (001) film at +2% strain: the element X changes", "ZrO2 with 2 La on cation sites and 2 Ta on cation sites, in a cell of 32 formula units, as a (001) film: the strain changes"], "method": "Plane-wave PAW DFT in our DFT code, with static nuclei, in a neutral periodic cell of 32 formula units, Zr28La2Ta2O64. Structures were searched with the learned potential PET-MAD, which also proposed the steps, and relaxed on r²SCAN+rVV10's forces at the k-point (¼, ¼, ¼). Values in r²SCAN, PBEsol and LDA are each relaxed again in that functional, on its own lattice, and HSE06's are single points on the r²SCAN+rVV10 structures. Energies, gaps and charges are taken on four k-points that include Γ, after a search for lower electronic states, which also tries spin in the main method, and in the others if the gap is narrow. A gap is between the last filled and the first empty level there, a defect's included. The smooth cutoff is centred at 570 eV, or 510 eV in HSE06. The film is a bulk cell with no surfaces, whose plane is held at this strain from the same composition's stress-free polar phase (positive is tensile). It can stretch and shear out of that plane. The polar phase's long axis is a, its polar and spacer layers alternate along b, and its polar axis is c. Space groups are those of the pure oxides. Each phase was tested for a plateau by relaxing its atoms further, towards 0.001 eV/Å, and then its cell if they moved, and any fall of over 0.5 meV per formula unit was kept. The cations are in one fixed quasi-random arrangement. Coordinations are Hoppe's effective ones, with their weighted bond lengths. The search for the tetragonal phase leans against forms in which Hf and Zr lose their eighth bond, and of two searches for a sevenfold phase, one that keeps it whole is preferred to one that half collapses. Each rival phase is clamped to the same plane, in the lowest of the orientations that fit it best. The polar phase has the film's named orientation, and is listed again in its own lowest one, which is the fair match for its rivals. Lattices are in the first one's axes. The orientations that are tried follow the pure phase's shape and symmetry, so with dopants or vacancies an untried one can lie lower. The other methods keep the main one's orientations, which needn't be their lowest, as the functionals differ in how far they favour a denser one. A phase that wasn't found may last in an orientation that fits less well. Two cells' levels are lined up by the mean electrostatic potential at their O atoms. There is no vibrational, surface or interface energy.", "known_errors": ["The checks against measurements give mean differences, for r²SCAN+rVV10 unless another method is named. Our marks were set beforehand. A value's is in brackets, and changes between compositions or stresses have to be within 50% of their size, with 80% going the right way.", "The polar phase's lattice constants, against measured ones of HfO2 with Ce, Y or Zr and of ZrO2: 0.6% off on 16 values (mark 1%). This met our marks.", "The HSE06 gap, against a film of Hf0.5Zr0.5O2: 6% too high on 1 value (mark 10%). This met our marks.", "The tetragonal phase's energy over the monoclinic's at 0 K, against the heats of that change in hot HfO2 and ZrO2: 28% too high on 2 values (mark 30%); the change is 98% off. This missed our marks.", "Whether the dopants with which one lab found a high remanent polarisation (Y, La, Sr, Ba, Nd, Sm and Er) favour polar over monoclinic HfO2, at 6.25%, more than those with a low one (Al, Ga, In, Mg, Co and Ni): 42 of 42 pairs go the right way. This met our marks. The order within either group wasn't tested.", "Which way HfO2's phases move with more Y, Sr, Ba, Mg or Ce, against experiment: 5 of 6 go the right way. This met our marks. The wrong one is Mg's.", "Other dopants weren't checked, nor the effects of vacancies or strain.", "VASP's r²SCAN+rVV10 differs by 6% on 23 energies (of 36 meV per formula unit on average).", "In undoped crystals, on 33 energies (of 47 meV per formula unit on average), the differences from the RPA are 6% for r²SCAN+rVV10, 33% for r²SCAN, 13% for PBEsol, 35% for LDA and 50% for HSE06.", "A doped cell's stress-free phases are searched twice, the second time harder. So a lower form may remain.", "Another quasi-random arrangement of the dopants changed 84 energies between phases by 24% on average, and 28 meV per formula unit at most."], "doubts": ["Some of these results are doubtful; see the notes after them."], "energy_over_the_polar_phase_meV_per_formula_unit": {"monoclinic (P2₁/c)": {"r²SCAN+rVV10": -46.4, "r²SCAN": -61.8, "PBEsol": -64.8, "LDA": -52.1, "HSE06": -80.1, "methods_agree_on_the_sign": "yes"}, "antipolar orthorhombic (Pbca)": {"r²SCAN+rVV10": -14.9, "r²SCAN": -5.8, "PBEsol": -12.9, "LDA": -17.9, "HSE06": -2.3, "methods_agree_on_the_sign": "yes"}, "tetragonal (P4₂/nmc)": {"r²SCAN+rVV10": 4.5, "PBEsol": 6.9, "LDA": 9.2, "HSE06": 0.1, "methods_agree_on_the_sign": "too close to tell among these, but there is no value in r²SCAN"}, "best-oriented polar": {"r²SCAN+rVV10": -9.8, "r²SCAN": -9.7, "PBEsol": -9.2, "LDA": -8.6, "HSE06": -10.8, "methods_agree_on_the_sign": "yes"}}, "lowest_of_these": {"r²SCAN+rVV10": "monoclinic", "r²SCAN": "monoclinic", "PBEsol": "monoclinic", "LDA": "monoclinic", "HSE06": "monoclinic"}, "changes": {"from": "ZrO2 with La on 6.25% of the cation sites and Ta on 6.25% of the cation sites, as a (001) film at 0% biaxial strain", "the monoclinic (P2₁/c) phase's energy over that of the polar phase in the film's named orientation, in meV per formula unit": {"r²SCAN+rVV10": -33.9, "r²SCAN": -36.5, "PBEsol": -35.5, "LDA": -35.6, "HSE06": -45.5, "methods_agree_on_the_sign": "yes"}, "the antipolar orthorhombic (Pbca) phase's energy over that of the polar phase in the film's named orientation, in meV per formula unit": {"r²SCAN+rVV10": -1.9, "r²SCAN": 2.2, "PBEsol": -2.7, "LDA": -5.0, "HSE06": 2.9, "methods_agree_on_the_sign": "no"}, "the tetragonal (P4₂/nmc) phase's energy over that of the polar phase in the film's named orientation, in meV per formula unit": {"r²SCAN+rVV10": -6.9, "PBEsol": -6.3, "LDA": 4.3, "HSE06": -13.7, "methods_agree_on_the_sign": "no among these, but there is no value in r²SCAN"}, "the best-oriented polar phase's energy over that of the polar phase in the film's named orientation, in meV per formula unit": {"r²SCAN+rVV10": -9.8, "r²SCAN": -9.7, "PBEsol": -9.2, "LDA": -8.6, "HSE06": -10.8, "methods_agree_on_the_sign": "yes"}, "the polar phase's gap, in eV": {"r²SCAN+rVV10": 0.04, "r²SCAN": 0.08, "PBEsol": 0.04, "LDA": 0.02, "HSE06": 0.04, "methods_agree_on_the_sign": "too close to tell"}, "the polar phase's last filled and first empty levels, in eV": {"HSE06": [-0.05, -0.01]}}, "phases": {"polar orthorhombic (Pca2₁)": {"search": "PET-MAD relaxed 17 starts, of which 17 kept this phase, and r²SCAN+rVV10 refined 1.", "r²SCAN+rVV10": {"a_b_c_A": [5.396, 5.199, 5.057], "angles_deg": [89.5, 89.8, 90.0], "volume_per_cation_site_A3": 35.47, "by_element": {"La": {"coordination": 6.9, "bond_A": 2.398, "bader_charge_e": 2.16}, "Zr": {"coordination": 6.5, "bond_A": 2.154, "bader_charge_e": 2.69}, "Ta": {"coordination": 5.9, "bond_A": 2.032, "bader_charge_e": 3.02}, "O": {"coordination": 3.2, "bond_A": 2.151, "bader_charge_e": -1.34}}, "mean_anion_shifts_from_fluorite_A": {"tetragonal_along_a": 0.382, "polar_along_c": 0.248, "antipolar_along_c": 0.25}, "mean_stress_in_the_plane_GPa": 7.2, "rms_shift_from_the_pure_phase_A": 0.13}, "r²SCAN": {"a_b_c_A": [5.415, 5.21, 5.082], "angles_deg": [89.6, 90.2, 90.0]}, "PBEsol": {"a_b_c_A": [5.382, 5.188, 5.042], "angles_deg": [89.5, 89.7, 90.0]}, "LDA": {"a_b_c_A": [5.335, 5.153, 4.995], "angles_deg": [89.5, 89.6, 90.0]}, "gap_eV": {"r²SCAN+rVV10": 4.14, "r²SCAN": 4.2, "PBEsol": 3.64, "LDA": 3.61, "HSE06": 5.26}}, "monoclinic (P2₁/c)": {"search": "PET-MAD relaxed 22 starts, of which 22 kept this phase, and r²SCAN+rVV10 refined 2.", "r²SCAN+rVV10": {"a_b_c_A": [5.396, 5.199, 5.18], "angles_deg": [90.6, 99.0, 90.0], "volume_per_cation_site_A3": 35.88, "by_element": {"La": {"coordination": 6.7, "bond_A": 2.359, "bader_charge_e": 2.15}, "Zr": {"coordination": 6.6, "bond_A": 2.141, "bader_charge_e": 2.68}, "Ta": {"coordination": 6.2, "bond_A": 2.033, "bader_charge_e": 3.03}, "O": {"coordination": 3.3, "bond_A": 2.141, "bader_charge_e": -1.33}}, "mean_stress_in_the_plane_GPa": 0.2}, "r²SCAN": {"a_b_c_A": [5.415, 5.21, 5.192], "angles_deg": [90.6, 99.0, 90.0]}, "PBEsol": {"a_b_c_A": [5.382, 5.188, 5.174], "angles_deg": [90.5, 99.5, 90.0]}, "LDA": {"a_b_c_A": [5.335, 5.153, 5.136], "angles_deg": [90.5, 99.5, 90.0]}, "gap_eV": {"r²SCAN+rVV10": 4.06, "r²SCAN": 4.09, "PBEsol": 3.53, "LDA": 3.49, "HSE06": 5.16}, "last_filled_and_first_empty_levels'_shifts_from_the_polar_phase_eV": {"HSE06": [0.02, -0.08]}}, "antipolar orthorhombic (Pbca)": {"search": "PET-MAD relaxed 18 starts, of which 18 kept this phase, and r²SCAN+rVV10 refined 1.", "r²SCAN+rVV10": {"a_b_c_A": [5.396, 5.199, 4.982], "angles_deg": [90.0, 89.8, 90.0], "volume_per_cation_site_A3": 34.94, "by_element": {"La": {"coordination": 6.9, "bond_A": 2.396, "bader_charge_e": 2.16}, "Zr": {"coordination": 6.7, "bond_A": 2.165, "bader_charge_e": 2.69}, "Ta": {"coordination": 6.7, "bond_A": 2.063, "bader_charge_e": 3.03}, "O": {"coordination": 3.3, "bond_A": 2.159, "bader_charge_e": -1.34}}, "mean_stress_in_the_plane_GPa": 7.3}, "r²SCAN": {"a_b_c_A": [5.415, 5.21, 4.996], "angles_deg": [90.0, 89.8, 90.0]}, "PBEsol": {"a_b_c_A": [5.382, 5.188, 4.972], "angles_deg": [90.0, 89.8, 90.0]}, "LDA": {"a_b_c_A": [5.335, 5.153, 4.935], "angles_deg": [90.0, 89.8, 90.0]}, "gap_eV": {"r²SCAN+rVV10": 3.88, "r²SCAN": 3.88, "PBEsol": 3.38, "LDA": 3.37, "HSE06": 4.99}, "last_filled_and_first_empty_levels'_shifts_from_the_polar_phase_eV": {"HSE06": [0.03, -0.24]}}, "tetragonal (P4₂/nmc)": {"search": "PET-MAD relaxed 25 starts, of which 9 kept this phase, and r²SCAN+rVV10 refined 4.", "r²SCAN+rVV10": {"a_b_c_A": [5.396, 5.199, 5.073], "angles_deg": [90.3, 91.3, 90.0], "volume_per_cation_site_A3": 35.57, "by_element": {"La": {"coordination": 7.6, "bond_A": 2.434, "bader_charge_e": 2.17}, "Zr": {"coordination": 6.0, "bond_A": 2.136, "bader_charge_e": 2.69}, "Ta": {"coordination": 5.2, "bond_A": 1.962, "bader_charge_e": 3.01}, "O": {"coordination": 2.9, "bond_A": 2.128, "bader_charge_e": -1.34}}, "mean_stress_in_the_plane_GPa": 5.3, "rms_shift_from_the_pure_phase_A": 0.24, "share_of_Hf_and_Zr_with_eight_bonds_of_those_that_vacancies_allow": 0.46}, "PBEsol": {"a_b_c_A": [5.382, 5.188, 5.061], "angles_deg": [90.6, 91.6, 90.0]}, "LDA": {"a_b_c_A": [5.335, 5.153, 5.015], "angles_deg": [90.7, 92.3, 90.0]}, "gap_eV": {"r²SCAN+rVV10": 4.4, "PBEsol": 3.83, "LDA": 3.8, "HSE06": 5.54}, "last_filled_and_first_empty_levels'_shifts_from_the_polar_phase_eV": {"HSE06": [-0.07, 0.2]}}, "best-oriented polar": {"search": "PET-MAD relaxed 18 starts, of which 18 kept this phase, and r²SCAN+rVV10 refined 2.", "r²SCAN+rVV10": {"a_b_c_A": [5.396, 5.199, 5.036], "angles_deg": [89.4, 90.0, 90.0], "volume_per_cation_site_A3": 35.32, "by_element": {"La": {"coordination": 6.8, "bond_A": 2.392, "bader_charge_e": 2.16}, "Zr": {"coordination": 6.5, "bond_A": 2.152, "bader_charge_e": 2.69}, "Ta": {"coordination": 5.9, "bond_A": 2.03, "bader_charge_e": 3.02}, "O": {"coordination": 3.2, "bond_A": 2.148, "bader_charge_e": -1.34}}, "mean_stress_in_the_plane_GPa": 5.6}, "r²SCAN": {"a_b_c_A": [5.415, 5.21, 5.054], "angles_deg": [89.3, 90.0, 90.0]}, "PBEsol": {"a_b_c_A": [5.382, 5.188, 5.021], "angles_deg": [89.4, 90.0, 90.0]}, "LDA": {"a_b_c_A": [5.335, 5.153, 4.979], "angles_deg": [89.4, 90.0, 90.0]}, "gap_eV": {"r²SCAN+rVV10": 4.14, "r²SCAN": 4.21, "PBEsol": 3.62, "LDA": 3.57, "HSE06": 5.26}, "last_filled_and_first_empty_levels'_shifts_from_the_polar_phase_eV": {"HSE06": [0.0, 0.0]}}, "non-polar orthorhombic (Pbcn)": {"not_found": "It wasn't found without stress, so it wasn't tried as a film."}}, "r²SCAN+rVV10_structure_of_the_polar_phase": {"cell_A": [[10.793, 0.0, 0.0], [0.0, 10.398, 0.0], [0.038, 0.083, 10.114]], "fractional_positions": {"La": "0.0062 0.0017 0.0023; 0.5063 0.4983 0.4988", "Zr": "0.0155 0.0073 0.5023; 0.9871 0.2468 0.2534; 0.9885 0.2450 0.7501; 0.0129 0.5079 0.0001; 0.0137 0.5074 0.5001; 0.9831 0.7433 0.2563; 0.9830 0.7397 0.7451; 0.2371 0.0068 0.2493; 0.2377 0.0084 0.7493; 0.2623 0.2422 0.9956; 0.2657 0.2362 0.4960; 0.2342 0.5079 0.7519; 0.2703 0.7425 0.0002; 0.2641 0.7481 0.5031; 0.5157 0.0076 0.9996; 0.5135 0.0056 0.4962; 0.4890 0.2394 0.2458; 0.4842 0.2397 0.7527; 0.5133 0.5065 0.0009; 0.4892 0.7457 0.2483; 0.7366 0.0120 0.2502; 0.7376 0.0080 0.7510; 0.7654 0.2501 0.0035; 0.7691 0.2416 0.5037; 0.7381 0.5112 0.2483; 0.7353 0.5057 0.7501; 0.7656 0.7422 0.9976; 0.7615 0.7437 0.4988", "Ta": "0.2320 0.5072 0.2494; 0.4862 0.7445 0.7500", "O": "0.1444 0.1506 0.1332; 0.1129 0.1402 0.3769; 0.1404 0.1373 0.6233; 0.1248 0.1545 0.8692; 0.0718 0.4150 0.1826; 0.1882 0.4089 0.4145; 0.0736 0.4055 0.6717; 0.1821 0.4098 0.9255; 0.1506 0.6330 0.1259; 0.1069 0.6358 0.3723; 0.1401 0.6386 0.6224; 0.1078 0.6379 0.8738; 0.0828 0.8956 0.1943; 0.1843 0.9082 0.4332; 0.0701 0.9044 0.6776; 0.1945 0.8989 0.9180; 0.3888 0.1176 0.1227; 0.3622 0.0926 0.3760; 0.3895 0.1110 0.6241; 0.3631 0.1064 0.8757; 0.3152 0.3638 0.1739; 0.4253 0.3157 0.4154; 0.3248 0.3535 0.6642; 0.4291 0.3432 0.9256; 0.3940 0.6119 0.1267; 0.3432 0.6152 0.3649; 0.3871 0.6287 0.6372; 0.3624 0.6110 0.8761; 0.3293 0.8517 0.1652; 0.4344 0.8379 0.4254; 0.3266 0.8485 0.6766; 0.4415 0.8390 0.9152; 0.6378 0.1411 0.1215; 0.6102 0.1362 0.3705; 0.6408 0.1317 0.6219; 0.6065 0.1383 0.8737; 0.5681 0.4061 0.1776; 0.6939 0.3962 0.4156; 0.5805 0.3947 0.6926; 0.6821 0.4123 0.9326; 0.6407 0.6380 0.1193; 0.6218 0.6528 0.3674; 0.6390 0.6490 0.6336; 0.6026 0.6451 0.8711; 0.5732 0.9071 0.1736; 0.6815 0.9092 0.4265; 0.5650 0.8952 0.6781; 0.6841 0.9096 0.9261; 0.8779 0.1260 0.1371; 0.8633 0.1093 0.3806; 0.8945 0.1103 0.6285; 0.8506 0.1238 0.8698; 0.8274 0.3575 0.1700; 0.9396 0.3415 0.4279; 0.8246 0.3468 0.6729; 0.9368 0.3438 0.9263; 0.8928 0.6176 0.1242; 0.8614 0.6086 0.3758; 0.8877 0.6089 0.6230; 0.8569 0.5991 0.8763; 0.8262 0.8545 0.1667; 0.9305 0.8430 0.4271; 0.8179 0.8477 0.6712; 0.9232 0.8238 0.9123"}}, "notes_on_the_results": {"doubts": ["The cell that is listed as tetragonal is so only on average. It has distorted with the cell's own period, and only 46% of the Hf and Zr that could have eight bonds keep them. An undistorted tetragonal phase would lie higher.", "In r²SCAN, the tetragonal phase relaxed to a structure nearer to the monoclinic phase. It ended 0.14 Å rms from the pure monoclinic phase, with 0 atoms over 0.7 Å from its sites, and 16% of the way to the tetragonal phase."]}, "run_times": ["one phase's search with PET-MAD, and its r²SCAN+rVV10 relaxations in our DFT code, 10 runs (96 atoms): 84 to 600 s each on 8 vCPUs (AMD EPYC).", "tighter r²SCAN+rVV10 relaxations of the phases in our DFT code, 6 runs (96 atoms): 58 to 202 s each on 8 vCPUs (AMD EPYC 9755, Intel Xeon).", "one phase's r²SCAN+rVV10 relaxations in our DFT code as a clamped film, with starts and steps from PET-MAD, 5 runs (96 atoms): 142 to 664 s each on 8 vCPUs (AMD EPYC, AMD EPYC 9755, Intel Xeon).", "r²SCAN+rVV10 single points in our DFT code, with a search for lower electronic states and Bader charges (96 atoms): 1,980 s on 8 vCPUs (Intel Xeon).", "the phases, bands and saddle relaxed again in r²SCAN, in our DFT code, with steps from PET-MAD (96 atoms): 6,295 s on 8 vCPUs (Intel Xeon).", "tighter r²SCAN relaxations of the phases in our DFT code (96 atoms): 316 s on 8 vCPUs (AMD EPYC 9755).", "r²SCAN single points in our DFT code, with a search for lower electronic states (96 atoms): 908 s on 8 vCPUs (AMD EPYC 9755).", "the phases, bands and saddle relaxed again in PBEsol, in our DFT code, with steps from PET-MAD (96 atoms): 2,742 s on 8 vCPUs (AMD EPYC).", "tighter PBEsol relaxations of the phases in our DFT code (96 atoms): 251 s on 8 vCPUs (AMD EPYC 9755).", "PBEsol single points in our DFT code, with a search for lower electronic states (96 atoms): 206 s on 8 vCPUs (AMD EPYC 9755).", "the phases, bands and saddle relaxed again in LDA, in our DFT code, with steps from PET-MAD (96 atoms): 5,558 s on 8 vCPUs (Intel Xeon).", "tighter LDA relaxations of the phases in our DFT code (96 atoms): 226 s on 8 vCPUs (AMD EPYC 9755).", "LDA single points in our DFT code, with a search for lower electronic states (96 atoms): 277 s on 8 vCPUs (AMD EPYC 9755).", "HSE06 single points in our DFT code, with a search for lower electronic states, 2 runs (96 atoms): 71 to 74 s each on one H100."]}